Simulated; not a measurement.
{"formula": "K2LaTa5O15", "space_group": "P4/mbm", "property": "effective masses", "method": {"name": "r²SCAN without spin–orbit coupling or phonons, as the bare bands' conductivity masses, averaged over each edge's carriers at 300 K", "program": "The DFT code and BoltzTraP2 26.3.1", "known_error": "We have no test on bands as narrow as its holes', whose masses depend strongly on the functional, and whose real carriers often hop as small polarons, while in our tests the electrons' masses of 12 semiconductors were 8% off HSE06's."}, "notes": ["A carrier's mass is the harmonic mean over directions.", "The distance to the next band is the least at one k-point, among the states within 0.1 eV of the edge.", "Coordinates of k are in the reciprocal axes of the conventional cell.", "The remaining notes are on the crystal's structure and ground state.", "In a wide-gap oxide of Ti, V, Nb, Ta, Mo or W, the gap in r²SCAN is typically 0 to 15% below the measured edge of absorption, by our tests."], "structure": {"cell": {"a": 12.606, "c": 3.921}, "sites": [["K", "4g", 0.1696, 0.6696, 0], ["La", "2a", 0, 0, 0], ["Ta", "2c", 0, 0.5, 0.5], ["Ta", "8j", 0.0765, 0.2144, 0.5], ["O", "2d", 0, 0.5, 0], ["O", "4h", 0.2838, 0.7838, 0.5], ["O", "8i", 0.0776, 0.1947, 0], ["O", "8j", 0.0019, 0.6571, 0.5], ["O", "8j", 0.0615, 0.8667, 0.5]], "relaxed_in": "r²SCAN", "starting_structure": "a calculated one from the Materials Project"}, "values": {"electron_mass_mₑ": 0.93, "electron_masses_by_direction_mₑ": {"in the ab plane": 2.5, "along c": 0.42}, "electron_density_of_states_mass_mₑ": 2.6, "effective_density_of_conduction_states_at_300_K_per_cm3": 1.1e+20, "conduction_bottom_at": "near k = (0.22, 0.22, 0)", "distance_to_the_next_conduction_band_eV": 0.0, "hole_mass_mₑ": 3.5, "hole_masses_by_direction_mₑ": {"in the ab plane": 12, "along c": 1.4}, "hole_density_of_states_mass_mₑ": 6.0, "effective_density_of_valence_states_at_300_K_per_cm3": 3.7e+20, "valence_top_at": "near k = (0.33, 0.33, 0.5)", "distance_to_the_next_valence_band_eV": 0.0}, "ground_state": {"method": "r²SCAN", "program": "dft", "energy_above_hull_meV_per_atom": 0, "magnetic_order": "none"}, "run_times": {"this_property": ["r²SCAN single point with band energies, 6 runs (46 atoms, 16 k-points): from 15 s (bands at 21 k-points) to 1.7 min (bands at 320 k-points) on 16 vCPUs (AMD EPYC), summing to 5.2 min.", "r²SCAN single point with band energies (46 atoms, 16 k-points, bands at 2 k-points): 23 s on 4 vCPUs (AMD EPYC).", "BoltzTraP2, band interpolation and Boltzmann transport (46 atoms, 18 bands, 261 irreducible k-points): 9 s on 4 vCPUs (AMD EPYC).", "Together these used 85 vCPU-minutes."]}}